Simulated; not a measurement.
{"material": "amorphous Si₂₁In₁₁Te₆₈", "nominal_atomic_percent": {"In": 11.0, "Si": 21.0, "Te": 68.0}, "how_its_cells_were_made": "A learned potential (a NEP) cooled 6 melts of about 100 atoms (starting temperature 1200 K) at 0.7 K/ps, under 0.3 GPa, and another, PET-MAD, annealed them. VASP, in r²SCAN+rVV10 without spin, then relaxed each glass's atoms and volume at 0 K. The melts were cooled under a load, which was chosen to bring six trial glasses near their measured densities. So fast a quench leaves more disorder than a real glass has, and the composition may really crystallise or unmix.", "cell": "Number 3 of 6. One cell's values scatter about the glass's.", "atoms_in_the_cell": {"In": 10, "Si": 21, "Te": 67}, "structure": {"method": "A learned potential's quench, last relaxed in r²SCAN+rVV10 by our DFT code.", "cubic_cell_side_angstrom": 15.12, "positions_angstrom": {"In": [[7.17, 2.92, 4.91], [2.37, 7.5, 2.48], [6.21, 7.85, 4.91], [6.97, 8.23, 1.3], [9.43, 5.38, 0.31], [9.81, 3.68, 8.83], [10.49, 9.03, 0.18], [1.12, 5.08, 5.46], [2.07, 8.7, 14.14], [3.73, 4.85, 11.77]], "Si": [[13.8, 1.98, 13.32], [6.07, 14.78, 2.9], [2.53, 13.09, 10.05], [13.11, 4.65, 10.46], [5.53, 9.61, 7.83], [0.33, 7.62, 11.24], [13.99, 9.64, 2.17], [9.88, 13.17, 10.36], [8.94, 11.46, 11.64], [7.93, 14.34, 13.33], [14.0, 9.21, 4.55], [1.17, 1.61, 3.87], [3.83, 11.29, 7.61], [12.59, 12.59, 4.14], [1.1, 14.79, 12.39], [10.04, 14.14, 6.67], [14.08, 5.56, 8.5], [3.51, 14.08, 4.98], [6.77, 2.92, 13.23], [6.23, 5.47, 7.99], [6.34, 3.04, 10.88]], "Te": [[7.78, 1.78, 9.28], [8.62, 6.01, 7.46], [6.73, 12.42, 12.25], [1.24, 10.2, 1.63], [12.85, 3.83, 14.81], [6.91, 12.76, 1.6], [4.26, 10.35, 14.42], [6.41, 8.71, 13.79], [14.6, 5.48, 12.34], [3.94, 2.36, 10.49], [3.5, 5.07, 3.9], [12.6, 11.73, 1.78], [12.28, 12.54, 9.93], [0.09, 14.98, 2.4], [14.84, 13.22, 13.78], [12.06, 8.37, 6.0], [3.28, 2.47, 2.73], [8.08, 5.73, 4.44], [4.49, 7.26, 7.19], [2.86, 7.43, 11.18], [6.42, 5.6, 10.56], [11.58, 1.83, 1.29], [7.47, 9.94, 6.31], [1.05, 7.97, 5.1], [9.19, 2.96, 13.96], [1.18, 1.86, 13.64], [14.56, 3.38, 4.08], [11.54, 5.81, 2.19], [0.72, 14.87, 9.89], [4.56, 13.51, 8.61], [1.93, 10.78, 9.22], [5.26, 3.39, 6.97], [3.13, 11.59, 5.21], [9.39, 7.3, 13.45], [6.97, 1.89, 2.23], [14.27, 8.03, 9.05], [9.17, 0.71, 5.03], [12.17, 14.94, 7.84], [4.77, 9.08, 2.85], [13.18, 2.12, 10.84], [3.56, 14.33, 2.42], [10.79, 11.35, 13.45], [5.08, 4.49, 14.23], [11.87, 2.56, 7.27], [10.32, 12.13, 5.14], [12.89, 15.09, 3.93], [11.84, 9.96, 11.17], [5.92, 0.62, 13.88], [1.17, 4.42, 8.17], [5.97, 14.61, 5.44], [9.18, 13.66, 0.35], [13.13, 8.02, 0.42], [1.77, 6.18, 0.11], [14.46, 11.55, 5.44], [12.63, 5.67, 6.36], [10.72, 3.41, 3.38], [1.87, 0.55, 6.1], [12.68, 14.91, 14.07], [8.84, 9.39, 10.26], [9.76, 0.17, 11.83], [0.02, 9.72, 12.51], [5.97, 9.38, 10.28], [8.38, 13.23, 8.34], [6.98, 5.41, 1.77], [9.17, 9.38, 2.55], [10.78, 5.44, 10.75], [3.08, 13.26, 12.51]]}}, "density": {"method": "The volume that VASP's r²SCAN+rVV10 gave after the learned potential's quench.", "known_error": "It was about 4% under the measured density in 32 chalcogenide glasses and films.", "g_per_cm3": 4.94}, "thermal_conductivity": {"method": "Calculated by the harmonic theory of Allen and Feldman, in r²SCAN+rVV10 without spin, by our plane-wave PAW DFT code. That relaxed the cell's atoms again at its volume, to 0.003 eV/Å, and found its force constants by perturbation theory, at 300 eV and Γ. They were interpolated to 4×4×4 wavevectors. The long-ranged forces of the Born charges are left out in this cell, where the filled and empty levels at that k-point, which may be a defect's, lie within 0.5 eV, and the levels there are smeared by 0.05 eV. A mode's diffusivity sums its couplings to the others by the heat flux, and we gave that sum's delta function a Gaussian's standard deviation of 0.32 meV, which is four spacings of the lower half of the modes. The modes have Bose–Einstein statistics, and the structure is frozen at every temperature. Anharmonicity, the long free paths of sound waves, any electrons' heat and a film's interfaces are left out.", "known_error": "It usually reads low, and it failed its check on changes. For about 35 chalcogenide glasses and films at room temperature, it gave a median of about 0.75 of the measured value, and 0.6 to 1.15 for eight in ten. Most bulk selenides read about 0.7, as did Ge₂Sb₂Te₅, the best-measured film, while one laboratory's films and two Te-rich glasses mostly read high. It followed the changes among bulk Ge–Ga–Se glasses, but among like tellurides it did worse than assuming none. Other temperatures are unchecked, and many such glasses soften or crystallise below 600 K.", "at_300_k_w_per_m_k": 0.119, "along_x_y_and_z_at_300_k_w_per_m_k": [0.111, 0.13, 0.115], "by_temperature_w_per_m_k": {"100 K": 0.111, "150 K": 0.115, "200 K": 0.117, "250 K": 0.118, "300 K": 0.119, "400 K": 0.119, "500 K": 0.12, "600 K": 0.12}}, "run_times": ["r²SCAN+rVV10 relaxation, perturbation theory and Allen–Feldman sums in our DFT code (98 atoms): 938 s on 16 vCPUs (AMD EPYC)."]}